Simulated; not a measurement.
{"formula": "Mg3MoN4", "space_group": "C2/m", "property": "phonon spectrum", "method": {"name": "harmonic phonons by finite displacements in r²SCAN", "program": "The DFT code for the forces and phonopy 4.13 for the interpolation, with our own scripts for the force constants and sums", "known_error": "In our tests of r²SCAN on insulators without moments, the highest optical frequency at Γ, without any longitudinal shift, was typically 1.3% from the measured one (91 crystals) and the entropy at 298 K 1.2% (62), with nine in ten within about 6 and 4%, but one soft polar mode was 30% too low."}, "notes": ["The force constants are from frozen waves at 6 distinct wavevectors, on a superlattice that is at least 11 Å across.", "The LO–TO splitting is from Born charges and ε∞ found by perturbation theory with r²SCAN.", "The optical frequencies at Γ are without the shift of the longitudinal modes.", "The sums over the modes are given whether or not the crystal survives to each temperature, and leave out anharmonicity and thermal expansion.", "An instability between the calculated wavevectors could be missed, as could a weak one to a uniform strain.", "The Debye temperature is that of a Debye spectrum with the same mean frequency, and can lie far from the usual one, which rests on the sound waves.", "The dispersion's lines are in the reciprocal axes of the conventional cell, and run from Γ up to the wave that doubles the primitive cell. A point with * is interpolated, which is least sure for the lowest branches, and can make a real mode imaginary. At ζ = 0 the longitudinal modes have their shift for that direction.", "Wavevectors q are in the reciprocal axes of the conventional cell.", "The remaining notes are on the crystal's structure and ground state.", "The gap in r²SCAN is typically 20 to 30% too narrow, by our tests."], "caution": "The crystal's structure or ground state is in some doubt; see the notes after the results.", "structure": {"cell": {"a": 9.08, "b": 7.12, "c": 6.028, "beta": 90.48}, "sites": [["Mg", "4i", 0.1138, 0, 0.3238], ["Mg", "8j", 0.1175, 0.2678, 0.8317], ["Mo", "4i", 0.3316, 0, 0.6696], ["N", "4i", 0.1247, 0, 0.682], ["N", "4i", 0.3568, 0, 0.3663], ["N", "8j", 0.1234, 0.2755, 0.18]], "relaxed_in": "r²SCAN", "starting_structure": "a calculated one from the Materials Project"}, "values": {"has_imaginary_modes": false, "highest_frequency_cm-1": 916, "optical_frequencies_at_gamma_cm-1": [129, 137, 163, 204, 209, 232, 257, 264, 272, 294, 297, 298, 299, 313, 324, 328, 335, 344, 344, 350, 374, 378, 390, 391, 409, 421, 469, 479, 480, 489, 493, 511, 527, 539, 547, 561, 572, 669, 705, 716, 750, 776, 778, 882, 887], "highest_longitudinal_frequency_at_gamma_cm-1": 916, "frequencies_at_zone_boundary_cm-1": {"q = (0, 0, 1/2)": [74, 112, 119, 122, 174, 190, 191, 198, 223, 230, 236, 237, 267, 277, 295, 298, 305, 310, 325, 329, 338, 346, 356, 359, 386, 391, 399, 447, 454, 463, 472, 481, 484, 506, 514, 530, 554, 556, 568, 578, 664, 708, 729, 752, 780, 856, 887, 916], "q = (1/2, 1/2, 0)": [90, 108, 121, 143, 184, 200, 211, 215, 233, 235, 254, 259, 276, 282, 285, 302, 316, 322, 333, 346, 354, 356, 360, 374, 379, 388, 399, 404, 436, 462, 464, 485, 495, 496, 515, 524, 546, 546, 571, 592, 684, 710, 734, 747, 795, 850, 880, 887], "q = (1/2, 1/2, 1/2)": [113, 135, 144, 148, 177, 178, 190, 204, 226, 241, 252, 269, 272, 280, 284, 296, 310, 311, 319, 339, 342, 361, 361, 378, 386, 391, 396, 419, 424, 446, 475, 484, 495, 502, 507, 524, 541, 547, 570, 587, 684, 690, 747, 778, 803, 835, 883, 903], "q = (1, 0, 1/2)": [121, 129, 145, 161, 177, 180, 184, 220, 229, 234, 252, 256, 265, 284, 311, 316, 319, 320, 325, 343, 358, 359, 359, 378, 385, 388, 415, 433, 435, 441, 467, 468, 477, 507, 522, 530, 531, 532, 553, 554, 688, 718, 767, 788, 798, 808, 880, 896], "q = (1, 0, 0)": [144, 152, 154, 174, 182, 187, 196, 203, 230, 235, 239, 255, 276, 284, 291, 292, 307, 316, 335, 341, 356, 358, 370, 377, 380, 390, 427, 439, 454, 458, 459, 467, 483, 507, 524, 534, 541, 546, 549, 573, 675, 711, 747, 775, 775, 830, 875, 883]}, "dispersion_cm-1": {"(ζ, 0, 0)": {"ζ = 0": [0, 0, 0, 129, 137, 163, 204, 209, 232, 257, 264, 287, 297, 298, 299, 312, 313, 328, 335, 337, 344, 347, 350, 374, 378, 390, 409, 421, 469, 473, 479, 481, 489, 493, 513, 527, 539, 547, 561, 572, 705, 716, 750, 760, 778, 830, 882, 888], "ζ = 1/2*": [82, 94, 110, 163, 165, 186, 189, 214, 232, 241, 243, 261, 266, 283, 308, 313, 316, 334, 336, 340, 349, 349, 362, 381, 390, 398, 399, 411, 445, 466, 468, 475, 500, 506, 526, 533, 540, 542, 557, 571, 696, 715, 736, 764, 788, 829, 875, 888], "ζ = 1": [144, 152, 154, 174, 182, 187, 196, 203, 230, 235, 239, 255, 276, 284, 291, 292, 307, 316, 335, 341, 356, 358, 370, 377, 380, 390, 427, 439, 454, 458, 459, 467, 483, 507, 524, 534, 541, 546, 549, 573, 675, 711, 747, 775, 775, 830, 875, 883]}, "(0, ζ, 0)": {"ζ = 0": [0, 0, 0, 129, 137, 163, 205, 209, 232, 257, 264, 272, 294, 297, 299, 300, 320, 324, 333, 335, 344, 344, 350, 374, 378, 391, 409, 420, 421, 469, 480, 481, 489, 493, 511, 527, 539, 553, 572, 603, 669, 705, 716, 776, 778, 862, 882, 887], "ζ = 1/2*": [87, 116, 134, 159, 167, 185, 202, 206, 223, 242, 255, 262, 276, 292, 299, 311, 312, 315, 335, 338, 340, 355, 361, 385, 387, 394, 400, 409, 421, 460, 470, 486, 488, 506, 508, 525, 542, 557, 567, 589, 666, 724, 727, 762, 776, 859, 880, 885], "ζ = 1": [144, 152, 154, 174, 182, 187, 196, 203, 230, 235, 239, 255, 276, 284, 291, 292, 307, 316, 335, 341, 356, 358, 370, 377, 380, 390, 427, 439, 454, 458, 459, 467, 483, 507, 524, 534, 541, 546, 549, 573, 675, 711, 747, 775, 775, 830, 875, 883]}, "(0, 0, ζ)": {"ζ = 0": [0, 0, 0, 129, 137, 163, 204, 209, 232, 257, 264, 273, 295, 297, 298, 299, 313, 324, 328, 335, 344, 350, 357, 374, 378, 390, 391, 409, 424, 469, 479, 481, 491, 493, 527, 539, 547, 558, 561, 572, 678, 705, 716, 750, 778, 861, 882, 916], "ζ = 1/4*": [47, 68, 104, 123, 137, 172, 203, 209, 227, 241, 254, 261, 276, 282, 295, 305, 316, 317, 327, 328, 341, 346, 357, 363, 381, 390, 397, 427, 438, 470, 476, 480, 485, 506, 518, 532, 556, 557, 560, 576, 669, 712, 719, 751, 779, 859, 884, 916], "ζ = 1/2": [74, 112, 119, 122, 174, 190, 191, 198, 223, 230, 236, 237, 267, 277, 295, 298, 305, 310, 325, 329, 338, 346, 356, 359, 386, 391, 399, 447, 454, 463, 472, 481, 484, 506, 514, 530, 554, 556, 568, 578, 664, 708, 729, 752, 780, 856, 887, 916]}}, "density_of_states": {"bin_width_cm-1": 50, "percent_of_modes": [0, 2, 5, 7, 8, 10, 12, 11, 6, 9, 9, 5, 0, 3, 3, 5, 2, 4, 1]}, "mean_frequency_cm-1": 419, "mean_frequency_by_element_cm-1": {"Mg": 316, "Mo": 283, "N": 531}, "debye_temperature_of_the_mean_frequency_K": 804, "widest_gap_cm-1": 61, "branch_groups": [{"branches": 40, "range_cm-1": [0, 603], "kinetic_energy_percent": {"Mg": 45, "N": 42, "Mo": 13}}, {"branches": 6, "range_cm-1": [664, 864], "kinetic_energy_percent": {"N": 85, "Mo": 13}}, {"branches": 2, "range_cm-1": [873, 916], "kinetic_energy_percent": {"N": 97}}], "zero_point_energy_meV_per_atom": 78.0, "vibrational_free_energy_meV_per_atom": {"50 K": 78, "100 K": 77, "200 K": 71, "298 K": 59, "600 K": -12, "1000 K": -161}, "vibrational_entropy_J_per_K_mol_atoms": {"50 K": 0.5, "100 K": 2.5, "200 K": 8.9, "298 K": 15.1, "600 K": 29.4, "1000 K": 41.4}, "isochoric_heat_capacity_J_per_K_mol_atoms": {"50 K": 1.3, "100 K": 5.4, "200 K": 13.2, "298 K": 17.7, "600 K": 22.6, "1000 K": 24.0}, "isochoric_specific_heat_at_298_K_J_per_g_K": 0.631, "mean_on_site_force_constant_N_per_m": {"Mg": 159, "Mo": 702, "N": 267}, "rms_displacement_along_one_axis_at_298_K_Å": {"Mg": 0.075, "Mo": 0.057, "N": 0.073}, "rms_displacement_along_one_axis_at_0_K_Å": {"Mg": 0.05, "Mo": 0.031, "N": 0.053}, "rms_displacement_by_axis_at_298_K_Å": {"Mg": {"a": 0.079, "b": 0.072, "c": 0.074}, "Mo": {"a": 0.061, "b": 0.055, "c": 0.055}, "N": {"a": 0.076, "b": 0.071, "c": 0.073}}}, "ground_state": {"method": "r²SCAN", "program": "dft", "energy_above_hull_meV_per_atom": 30, "magnetic_order": "none"}, "notes_on_the_results": {"notes": ["The zone's boundary is listed only where a wave doubles the cell. The softest mode there has 44% of its kinetic energy on Mo, 31% on Mg and 25% on N, and moves the atoms mostly along b.", "The remaining notes are on the crystal's structure and ground state.", "The crystal lies 30 meV per atom above another structure of this formula, one from the Materials Project in space group Pmn2_1."]}, "run_times": {"this_property": ["r²SCAN single point (16 atoms, 128 k-points): 16 s on 4 vCPUs (AMD EPYC).", "r²SCAN single point, 118 runs: from 7 s (16 atoms, 128 k-points) to 38 s (32 atoms, 64 k-points) on 16 vCPUs, summing to 44 min.", "r²SCAN DFPT permittivity and Born charges with their ground state (16 atoms, 90 k-points, further k-points of its own for the field's response): 16 s on 16 vCPUs (AMD EPYC).", "phonopy, phonon spectrum and thermal properties from given force constants (16 atoms): 14 s on 4 vCPUs (Intel Xeon).", "phonopy, phonon density of states from given force constants (16 atoms): 6 s on 4 vCPUs (Intel Xeon).", "phonopy, phonon dispersion from given force constants (16 atoms): 2 s on 4 vCPUs (Intel Xeon).", "Together these used 12 vCPU-hours."]}}